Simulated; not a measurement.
{"formula": "Mg4TeSe2S", "space_group": "P-4m2", "property": "large polarons", "method": {"name": "r²SCAN+rVV10, by Fröhlich's model and Feynman's solution of it, from the band masses, the Born charges and the vibrations at Γ, with the response to a field in r²SCAN", "program": "dft", "known_error": "In our tests on six simple semiconductors and halides, the electrons' coupling lay within 20% of the value that follows from measurements in five (listed by Devreese, arXiv:cond-mat/0004497) and was half of it in CuCl (whose measured phonon we took from memory), and holes, edges of d or f bands and compounds of Pb, Bi or Po weren't tested."}, "notes": ["Spin–orbit coupling is left out. Where an edge is made of the levels of Te or Se, other than s levels, it can change that carrier's mass severalfold, and the other values change with the mass.", "Masses are in electron masses, at the polar phonons' energy from each band edge, and α is the Fröhlich coupling. The model leaves out short-range forces, which can trap a carrier whatever its α.", "The remaining notes are on the crystal's structure and ground state.", "The gap in r²SCAN+rVV10 is typically 20 to 30% too narrow, by our tests."], "structure": {"cell": {"a": 4.259, "c": 11.794}, "sites": [["Mg", "2g", 0, 0.5, 0.1467], ["Mg", "2g", 0, 0.5, 0.6077], ["Te", "1a", 0, 0, 0], ["Se", "2f", 0.5, 0.5, 0.2702], ["S", "1d", 0, 0, 0.5]], "relaxed_in": "r²SCAN+rVV10", "starting_structure": "a calculated one, made by putting other elements into a structure from the Materials Project or the Crystallography Open Database and relaxing it with the learned potential PET-OMat"}, "values": {"electron_frohlich_coupling": 0.707, "electron_polaron_binding_meV": 31, "electron_polaron_mass_m_e": 0.27, "hole_frohlich_coupling": null, "hole_polaron_binding_meV": null, "hole_polaron_mass_m_e": null, "mean_longitudinal_polar_phonon_meV": 43}, "ground_state": {"method": "r²SCAN+rVV10", "program": "dft", "energy_above_hull_meV_per_atom": 48, "magnetic_order": "none"}, "notes_on_the_results": {"notes": ["ε∞ is 4.38 and ε₀ is 6.83, and 1/ε∞ − 1/ε₀, as a mean over directions, is 0.0819. The longitudinal polar modes that screen most lie between 37 and 46 meV.", "Electrons, at Γ: the conductivity mass is 0.24, and α uses ⟨√m⟩² = 0.24. Summed over the polar modes, α is 0.71, and with a mean phonon of 43 meV the length √(ħ/2mω) is 19.3 Å. The polaron is bound by 30.9 meV, and its mass is 0.27.", "Holes, at X: the conductivity mass is 2.0, and α uses ⟨√m⟩² = 1.7. Summed over the polar modes, α is 1.89, and with a mean phonon of 43 meV the length √(ħ/2mω) is 7.2 Å. The polaron is bound by 83.9 meV, and its mass is 150. With the band's anisotropy, the coupling is taken to add to the polaron's mass as α = 9.34 would in a round band. By direction and band, the masses run from about 0.25 to 450 or more, so one mass stands for them only roughly. The polaron's mass is unsure, since at so strong a coupling it rises steeply with any error in α, and the carrier may trap itself. None of these numbers for the holes counts as a value, since in some directions their band turns back short of the energy at which its mass is fitted, which can make the conductivity mass several times too light, and since in r²SCAN+rVV10 another valley at R, or a flat stretch of the band, lies within 0.05 eV of their edge, and the model leaves that out."]}, "run_times": {"this_property": ["r²SCAN+rVV10 finite-difference Γ-point phonons with their ground state (8 atoms, 100 k-points): 56 s on 16 vCPUs (AMD EPYC).", "r²SCAN DFPT permittivity and Born charges with their ground state (8 atoms, 100 k-points, further k-points of its own for the field's response): 27 s on 16 vCPUs (AMD EPYC).", "r²SCAN+rVV10 single point with band energies, 4 runs (8 atoms, 50 k-points): from 10 s (bands at 4 k-points) to 21 s (bands at 56 k-points) on 4 vCPUs (AMD EPYC), summing to 61 s.", "Together these used 26 vCPU-minutes."]}}